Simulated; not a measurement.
{"material": "amorphous Hf₀.₈Zr₀.₂O₁.₄₅N₀.₃₆ on Si", "family": "amorphous insulators on silicon, germanium and other cubic channels", "design": {"channel": "Si", "host": "Hf", "guest": "Zr", "share": 0.2, "nitrogen": 0.2}, "what": "one cell of amorphous Hf₀.₈Zr₀.₂O₁.₄₅N₀.₃₆", "formula": "Hf28Zr7N12O52", "method": "Quenched from the melt with the learned potential PET-MAD, which also gave the vibrations, and relaxed with its cell in r²SCAN (our DFT code). The gap with vibrations is from one snapshot, so its difference from the gap at rest is noisy. A gap is at Γ. It passes over one filled level for every 20 anions, and up to as many empty ones that are spread over fewer than ten atoms. The optical permittivity is from r²SCAN in VASP.", "check_against_measurements": {"summary": "This method failed its check, against internal photoemission from one group on 12 channels and photoemission from seven groups on silicon. Between channels, a change in the insulator's conduction edge over the channel's valence edge was 0.68 eV off (root mean square), where 0.5 was allowed and predicting no change gives 0.70. A change of insulator was 0.69 eV off for electrons, against 0.64, and 0.87 for holes, against 0.92. Without silica, both were about twice as far off as predicting no change. Against internal photoemission, the conduction edges of insulators other than silica lay 0.5 eV too low on silicon, on average, and 0.5 eV too high on germanium. Barriers for holes were 0.7 eV too high on average, and Al₂O₃'s and HfO₂'s on silicon 0.9 to 2.3 eV too high. Nine of the alloy channels weren't compared, SiGe among them. The channel's gap, which the barrier for electrons subtracts, is unchecked, as are the density, the permittivity and the bonds.", "properties": {}}, "caveats": ["By our own rule, a cell is partly crystallised if its cations' strongest Bragg peak is over half a perfect crystal's. Glassy ones have 0.15 to 0.4 of it, and some lie between.", "The hybrid's gaps of these glasses can miss those of real films by about 2 eV either way. Silica's is 9.9 eV against a measured 8.9 (Afanas'ev and Stesmans, 2000)."], "quench_ps": 13.8, "partly_crystallised": false, "density_g_cm3": 8.858, "optical_permittivity_zz": 5.036, "gap_ev": {"r2scan": 3.737, "hse06": 4.634, "dielectric_dependent_pbe0": 4.955, "dielectric_dependent_pbe0_with_vibrations": 4.914}, "cations": {"Hf": {"anions_around": 6.464, "median_bond_angstrom": 2.133}, "Zr": {"anions_around": 5.857, "median_bond_angstrom": 2.097}}, "largest_force_left_ev_angstrom": 0.027, "structure_from_learned_potential": {"lattice_angstrom": [[10.794, 0.0, 0.0], [0.0, 10.794, 0.0], [0.0, 0.0, 10.794]], "sites_fractional": [["Zr", 0.3054, 0.886, 0.6688], ["O", 0.4307, 0.6104, 0.1618], ["O", 0.0871, 0.2022, 0.9059], ["Hf", 0.1419, 0.0722, 0.0473], ["Hf", 0.7236, 0.3751, 0.16], ["O", 0.0954, 0.4712, 0.0676], ["Zr", 0.0653, 0.0115, 0.4823], ["Hf", 0.7842, 0.6286, 0.9295], ["O", 0.2776, 0.5402, 0.5961], ["O", 0.494, 0.9862, 0.1557], ["Hf", 0.0703, 0.8376, 0.2191], ["N", 0.1579, 0.6516, 0.2635], ["O", 0.827, 0.4715, 0.5281], ["Hf", 0.6404, 0.8668, 0.1474], ["O", 0.7439, 0.0157, 0.079], ["O", 0.2789, 0.3851, 0.2108], ["O", 0.1892, 0.8513, 0.4907], ["Zr", 0.2133, 0.6671, 0.4487], ["O", 0.427, 0.5505, 0.7767], ["O", 0.8764, 0.2854, 0.8501], ["Hf", 0.2579, 0.4919, 0.8263], ["Hf", 0.7328, 0.1576, 0.938], ["O", 0.699, 0.2528, 0.549], ["N", 0.9955, 0.4075, 0.3283], ["O", 0.7097, 0.9571, 0.3212], ["N", 0.958, 0.2844, 0.6169], ["N", 0.5452, 0.3923, 0.2223], ["O", 0.0872, 0.2272, 0.1389], ["Hf", 0.1596, 0.7882, 0.9069], ["O", 0.9133, 0.6974, 0.2966], ["Hf", 0.352, 0.0136, 0.2827], ["O", 0.613, 0.7485, 0.2835], ["Hf", 0.4747, 0.5699, 0.5873], ["O", 0.5696, 0.0651, 0.8728], ["Hf", 0.8637, 0.3045, 0.4342], ["Hf", 0.5636, 0.2767, 0.3845], ["Hf", 0.8989, 0.9072, 0.9836], ["Zr", 0.1425, 0.285, 0.3085], ["O", 0.6062, 0.5693, 0.9296], ["Hf", 0.849, 0.0674, 0.2514], ["O", 0.1628, 0.0772, 0.6502], ["N", 0.3321, 0.8731, 0.8593], ["Zr", 0.5998, 0.8598, 0.4487], ["Hf", 0.9914, 0.1396, 0.7527], ["Hf", 0.4349, 0.9893, 0.9723], ["Hf", 0.9764, 0.5516, 0.2005], ["O", 0.4348, 0.92, 0.4186], ["O", 0.6662, 0.2607, 0.7863], ["O", 0.5156, 0.4416, 0.4574], ["O", 0.8426, 0.2323, 0.0829], ["O", 0.1486, 0.765, 0.7216], ["N", 0.2573, 0.634, 0.9497], ["N", 0.9818, 0.9958, 0.1312], ["N", 0.8509, 0.4918, 0.056], ["O", 0.0307, 0.7578, 0.056], ["O", 0.0807, 0.5153, 0.7643], ["Hf", 0.3042, 0.2052, 0.621], ["Hf", 0.1016, 0.4167, 0.5953], ["O", 0.4407, 0.2759, 0.7345], ["O", 0.6562, 0.9667, 0.6009], ["Hf", 0.8126, 0.6296, 0.4382], ["O", 0.9671, 0.9252, 0.3556], ["N", 0.9142, 0.7734, 0.8368], ["O", 0.332, 0.138, 0.0316], ["O", 0.7387, 0.5187, 0.2954], ["O", 0.2071, 0.0992, 0.3759], ["O", 0.0787, 0.9646, 0.9054], ["O", 0.6647, 0.773, 0.7943], ["O", 0.4286, 0.1859, 0.2724], ["O", 0.9729, 0.1591, 0.3781], ["O", 0.7763, 0.7741, 0.0531], ["O", 0.049, 0.5933, 0.5259], ["O", 0.4431, 0.7587, 0.6566], ["O", 0.3985, 0.6497, 0.4218], ["O", 0.3686, 0.3978, 0.9571], ["O", 0.6172, 0.4706, 0.6886], ["O", 0.6334, 0.6716, 0.4983], ["Hf", 0.9811, 0.664, 0.7001], ["Hf", 0.9853, 0.3306, 0.0046], ["O", 0.8575, 0.754, 0.5807], ["N", 0.2289, 0.9314, 0.1597], ["O", 0.4652, 0.1835, 0.5134], ["N", 0.8383, 0.0324, 0.8387], ["Hf", 0.2609, 0.5631, 0.1264], ["O", 0.6017, 0.2981, 0.0108], ["Hf", 0.4192, 0.2979, 0.1168], ["Hf", 0.789, 0.3782, 0.6937], ["Zr", 0.5739, 0.1388, 0.6664], ["Hf", 0.4972, 0.7211, 0.8507], ["N", 0.7393, 0.2385, 0.3014], ["O", 0.8446, 0.5416, 0.7723], ["O", 0.2156, 0.3142, 0.4859], ["O", 0.5281, 0.8207, 0.003], ["Hf", 0.5365, 0.3986, 0.8475], ["O", 0.4014, 0.0419, 0.6761], ["O", 0.9374, 0.0005, 0.621], ["Zr", 0.5361, 0.5707, 0.3033], ["Hf", 0.7975, 0.8873, 0.7103], ["O", 0.2079, 0.3278, 0.7259]]}, "structure_after_r2scan": {"lattice_angstrom": [[10.981, -0.076, -0.012], [-0.076, 10.616, 0.475], [-0.012, 0.475, 10.693]], "sites_fractional": [["Zr", 0.3133, 0.8959, 0.677], ["O", 0.4093, 0.629, 0.1373], ["O", 0.084, 0.2207, 0.9062], ["Hf", 0.1395, 0.0748, 0.0462], ["Hf", 0.725, 0.3691, 0.1572], ["O", 0.085, 0.4476, 0.1222], ["Zr", 0.0649, 0.0218, 0.4688], ["Hf", 0.7916, 0.6314, 0.923], ["O", 0.2845, 0.5382, 0.5985], ["O", 0.4842, 0.9423, 0.1728], ["Hf", 0.0689, 0.8387, 0.2329], ["N", 0.1558, 0.644, 0.2618], ["O", 0.8232, 0.4977, 0.5258], ["Hf", 0.6437, 0.8466, 0.1563], ["O", 0.7423, 0.005, 0.0941], ["O", 0.2972, 0.3865, 0.2072], ["O", 0.1676, 0.8566, 0.413], ["Zr", 0.2174, 0.6736, 0.4362], ["O", 0.4276, 0.564, 0.7793], ["O", 0.8699, 0.2843, 0.8551], ["Hf", 0.2558, 0.48, 0.8016], ["Hf", 0.7294, 0.1523, 0.9481], ["O", 0.6947, 0.2723, 0.5522], ["N", 0.0204, 0.4152, 0.3714], ["O", 0.6949, 0.9246, 0.3352], ["N", 0.9468, 0.2912, 0.617], ["N", 0.5525, 0.3996, 0.221], ["O", 0.0807, 0.2203, 0.1384], ["Hf", 0.147, 0.7833, 0.8996], ["O", 0.9135, 0.7072, 0.295], ["Hf", 0.3413, 0.0065, 0.2797], ["O", 0.6514, 0.6832, 0.2702], ["Hf", 0.4785, 0.5741, 0.5839], ["O", 0.5653, 0.069, 0.8957], ["Hf", 0.8569, 0.3176, 0.4303], ["Hf", 0.5665, 0.2767, 0.3913], ["Hf", 0.9044, 0.9008, 0.988], ["Zr", 0.1418, 0.298, 0.2949], ["O", 0.6133, 0.5651, 0.9313], ["Hf", 0.8432, 0.0622, 0.2572], ["O", 0.1996, 0.0482, 0.6088], ["N", 0.3339, 0.849, 0.868], ["Zr", 0.5777, 0.8806, 0.4877], ["Hf", 0.9808, 0.1499, 0.7673], ["Hf", 0.4234, 0.9702, 0.9863], ["Hf", 0.9648, 0.5476, 0.2214], ["O", 0.41, 0.9316, 0.4459], ["O", 0.663, 0.2699, 0.7937], ["O", 0.5114, 0.4473, 0.4555], ["O", 0.8413, 0.2257, 0.0915], ["O", 0.1538, 0.778, 0.7036], ["N", 0.2052, 0.6026, 0.9311], ["N", 0.9794, 0.994, 0.1299], ["N", 0.8583, 0.489, 0.0528], ["O", 0.0335, 0.7591, 0.0614], ["O", 0.0769, 0.4985, 0.7444], ["Hf", 0.3092, 0.2067, 0.6192], ["Hf", 0.0956, 0.412, 0.5702], ["O", 0.4433, 0.2987, 0.7227], ["O", 0.6585, 0.9845, 0.6153], ["Hf", 0.7899, 0.6592, 0.4298], ["O", 0.9483, 0.9326, 0.3622], ["N", 0.9318, 0.7747, 0.8316], ["O", 0.3387, 0.1311, 0.0513], ["O", 0.7983, 0.4733, 0.2979], ["O", 0.1985, 0.1073, 0.3413], ["O", 0.0809, 0.979, 0.8955], ["O", 0.6827, 0.7735, 0.7925], ["O", 0.448, 0.1706, 0.2755], ["O", 0.9658, 0.1687, 0.3746], ["O", 0.7781, 0.7679, 0.0495], ["O", 0.0609, 0.6067, 0.5221], ["O", 0.462, 0.7801, 0.6541], ["O", 0.4023, 0.6641, 0.413], ["O", 0.3697, 0.3888, 0.9489], ["O", 0.619, 0.4877, 0.6875], ["O", 0.6244, 0.6972, 0.5082], ["Hf", 0.9887, 0.6618, 0.6879], ["Hf", 0.9809, 0.3344, 0.0096], ["O", 0.8597, 0.7617, 0.5735], ["N", 0.2284, 0.9232, 0.1464], ["O", 0.47, 0.1746, 0.5238], ["N", 0.8315, 0.034, 0.8418], ["Hf", 0.2427, 0.5606, 0.117], ["O", 0.6013, 0.2926, 0.0179], ["Hf", 0.4278, 0.2925, 0.1178], ["Hf", 0.7878, 0.3898, 0.691], ["Zr", 0.5703, 0.1466, 0.6892], ["Hf", 0.5154, 0.7237, 0.8478], ["N", 0.7328, 0.2246, 0.3086], ["O", 0.8479, 0.5465, 0.7708], ["O", 0.2205, 0.3066, 0.4753], ["O", 0.5444, 0.8219, 0.9969], ["Hf", 0.5352, 0.404, 0.849], ["O", 0.403, 0.0544, 0.7225], ["O", 0.9546, 0.0145, 0.6281], ["Zr", 0.5039, 0.5699, 0.2841], ["Hf", 0.8155, 0.8953, 0.7059], ["O", 0.2009, 0.3111, 0.7147]]}, "run_times": ["r²SCAN and HSE06 on the channel's crystal in our DFT code (8 atoms): 26 s on 16 vCPUs (Intel Xeon).", "melt, quench and vibrations of the glass with PET-MAD, 6 runs (99 atoms): 2,174 to 2,354 s each on 4 vCPUs (AMD EPYC).", "r²SCAN relaxation of the glass in our DFT code, 6 runs (99 atoms): 204 to 895 s each on 16 vCPUs (AMD EPYC, Intel Xeon).", "levels of the glass in our DFT code, once with HSE06 and twice with dielectric-dependent PBE0, 6 runs (99 atoms): 381 to 1,133 s each on 16 vCPUs (AMD EPYC, Intel Xeon).", "melt and quench of the insulator on the channel with PET-MAD, 10 runs (215 atoms): 589 to 1,355 s each on 16 vCPUs (AMD EPYC, Intel Xeon).", "r²SCAN relaxation of the stack in our DFT code, 10 runs (215 atoms): 275 to 471 s each on 16 vCPUs (Intel Xeon)."]}